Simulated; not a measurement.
{"formula": "KMgCrSe3", "space_group": "P2_1/m", "property": "relaxed structure and formation energy", "method": {"name": "r²SCAN+rVV10", "program": "dft"}, "notes": ["A learned potential took the relaxation's first steps, and DFT finished it. No distortion of lower symmetry was looked for, except any that an order of spins or orbitals brings, so the crystal may be unstable against one.", "The hull is built from a list of measured and predicted phases of these elements, in the same method. Most of those were relaxed by a learned potential and then loosely by DFT, which in a few left the potential's cell as it was.", "In our tests the cohesive energies of 22 transition metals missed by 0.4 eV per atom on average, and a compound carries its elements' errors in proportion.", "A label such as Se1 counts that element's sites, in the structure's order.", "Our list of phases has no other structure of this formula, so none was compared.", "Without a U, the gap in r²SCAN+rVV10 of a compound with moments on an open d shell can be several times too narrow.", "r²SCAN+rVV10 can choose the wrong magnetic order, or give one to a crystal that really has none."], "caution": "Some of these results are doubtful; see the notes after them.", "structure": {"cell": {"a": 8.319, "b": 3.934, "c": 9.768, "beta": 110.43}, "sites": [["K", "2e", 0.2307, 0.25, 0.2472], ["Mg", "2e", 0.0913, 0.25, 0.6211], ["Cr", "2e", 0.669, 0.25, 0.1317], ["Se", "2e", 0.1258, 0.25, 0.8819], ["Se", "2e", 0.5271, 0.25, 0.8626], ["Se", "2e", 0.7657, 0.25, 0.4491]], "relaxed_in": "r²SCAN+rVV10", "before_relaxation": {"source": "a calculated one from the Open Quantum Materials Database", "space_group": "P2_1/m", "cell": {"a": 8.332, "b": 3.976, "c": 10.188, "beta": 112.3}, "sites": [["K", "2e", 0.2422, 0.25, 0.2523], ["Mg", "2e", 0.091, 0.25, 0.6214], ["Cr", "2e", 0.6712, 0.25, 0.1336], ["Se", "2e", 0.122, 0.25, 0.8745], ["Se", "2e", 0.5279, 0.25, 0.8708], ["Se", "2e", 0.7606, 0.25, 0.4406]]}}, "values": {"formation_energy_eV_per_atom": -1.168, "energy_above_hull_meV_per_atom": 78, "cohesive_energy_eV_per_atom": 3.6, "band_gap_eV": 0.96, "gap_is_direct": false, "least_direct_gap_eV": 1.0, "density_g_per_cm3": 3.91, "volume_Å3_per_atom": 24.96, "magnetic_order": "ferromagnetic", "kind_of_order_is_decided_in_this_method": false, "net_moment_μB_per_formula_unit": 3.0, "dimensions_of_bonding": 3, "is_polar": false, "nearest_neighbours_Å": {"Mg–Se": 2.46, "Cr–Se": 2.48, "K–Se": 3.25}, "neighbours": {"K": "7 Se at 3.25 to 3.55 Å [1 more Se at 4.19 Å]", "Mg": "4 Se (1 at 2.46, 2 at 2.51 and 1 at 2.64 Å) [MgSe₄ tetrahedron, angles 103 to 113°]", "Cr": "6 Se at 2.48 to 2.92 Å [CrSe₆ octahedron, uneven bonds, angles 82 to 100°]", "Se1": "1 Mg at 2.46 Å, 2 Cr at 2.64 Å and 3 K (1 at 3.36 and 2 at 3.41 Å)", "Se2": "3 Cr (1 at 2.48 and 2 at 2.57 Å) and 2 K at 3.25 Å", "Se3": "3 Mg (2 at 2.51 and 1 at 2.64 Å), 1 Cr at 2.92 Å and 2 K at 3.55 Å"}, "shortest_distances_of_other_pairs_Å": {"Mg–Mg": 3.04, "Mg–Cr": 3.21, "Cr–Cr": 3.65, "K–Mg": 3.89, "K–K": 3.93}, "lowest_mixture_of_other_formulas": [{"formula": "KCrSe2", "space_group": "R-3m", "share_of_atoms": 0.667, "formation_energy_eV_per_atom": -1.133, "structure_is_by_analogy": true}, {"formula": "MgSe", "space_group": "Fm-3m", "share_of_atoms": 0.333, "formation_energy_eV_per_atom": -1.473, "structure_is_from": "the Materials Project"}], "energy_above_that_mixture_meV_per_atom": 78}, "notes_on_the_results": {"notes": ["Through its 4 Se, Mg shares edges with 2 Mg and 2 Cr, and corners with 2 Mg (Mg–Se–Mg 103°) and 1 Cr. Through its 6 Se, Cr shares edges with 2 Mg and 4 Cr, and a corner with 1 Mg. That count leaves out K.", "The formation energy is relative to bcc K, hcp Mg, antiferromagnetic bcc Cr and trigonal Se.", "The magnetic order is undecided, since the lowest states are too close to rank with confidence.", "The gap depends on the order: in r²SCAN+rVV10 and on the same k-points, another state, with opposed spins and no net moment, has a gap that is 0.26 eV wider.", "The band gap is indirect, from Γ to the zone-boundary point k = (0, 0, 0.5). Both edges of the gap belong to the majority spin. The least direct gap within one spin lies at the zone-boundary point k = (0, 0, 0.5). Here k is in the reciprocal axes of the conventional cell."], "on_the_method": {"known_error": "On compounds with a large volume per atom in our tests, it missed measured formation enthalpies by 0.06 eV per atom and volumes by 1.7% on average. Its competing phases and elements may have used any of our builds. Put on one zero, their energies agreed within 0.13 meV per atom in nine of ten, but about one magnetic run in fifty ended in another state."}}, "run_times": {"relaxation_and_ground_state": ["The learned potential PET-OMat, first guess at the structure, which DFT may not use (12 atoms): 11 s on 4 vCPUs (Intel Xeon).", "r²SCAN+rVV10 single point, 8 runs (12 atoms): from 14 s (30 k-points, spin-polarised, light settings) to 34 s (36 k-points, spin-polarised) on 4 vCPUs (Intel Xeon), summing to 2.7 min.", "r²SCAN+rVV10 single point, 10 runs (spin-polarised): from 4 s (24 atoms, 15 k-points, light settings) to 30 s (24 atoms, 70 k-points) on 16 vCPUs, summing to 2.1 min.", "r²SCAN+rVV10 relaxation, 2 runs (12 atoms, spin-polarised): 6 s (60 k-points, 2 steps) and 8 s (36 k-points, 6 steps) on 16 vCPUs (AMD EPYC).", "r²SCAN+rVV10 single point with band energies, 3 runs (12 atoms, 140 k-points, spin-polarised): from 9 s (bands at 29 k-points) to 33 s (bands at 148 k-points) on 16 vCPUs, summing to 60 s.", "Together these used 64 vCPU-minutes."]}}